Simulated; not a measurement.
{"what": "Modifying a surface, as before an etch: added HBr, on bare α-quartz SiO₂(0001), closed by siloxane bridges", "coverage": "7 HBr molecules in the cell, which is 4.9 per nm², or 1 for each (1×1) cell of the unreconstructed face", "series": "The coverage changes, through 1, 2, 4, 5, 7 and 10 in the cell.", "method": "Plane-wave PAW DFT in our DFT code, with a smooth cutoff centred on 570 eV, a Γ-centred 2×2 mesh, a dipole correction, and Gaussian smearing of 0.02 eV, extrapolated to zero. Slabs and gases were relaxed in r²SCAN+rVV10. RPBE, rev-vdW-DF2 and HSE06 are single points on the r²SCAN+rVV10 structures and lattice, and of those only rev-vdW-DF2 has dispersion. The cell keeps the untreated lattice, so a modified layer can be strained. Energies have no zero-point, thermal or spin–orbit terms, and none is a barrier. Each slab's energy had a search for lower electronic states, spin-polarised ones included (a lighter one in HSE06). Each gas is the lowest of a few shapes, in each functional's own lowest spin, which needn't be the measured ground state.", "starting_surface": "H₁₄O₇₇Si₃₅, over 143.6 Å². The slab was cut from the bulk crystal, with five planes of Si. Its lowest layers are held at the bulk's places, and their cut bonds are capped with OH. Its top was annealed with the learned potential PET-MAD-S 1.6, and r²SCAN+rVV10 then chose among several forms. Its highest filled level lies at its back.", "search": "Basin hopping with short anneals, on the learned potentials PET-MAD-XS and PET-MAD-S (1.6), which have no spin, tried 35,255 structures, with the added atoms on the surface, in its bonds and beneath it. From the lowest, 200 more were tried on another learned potential. The lowest structures at a neighbouring coverage (after a further search) and with other added elements were also tried here, first on a learned potential. The surface's own atoms could move, but none was added or lost. A structure didn't count if a molecule had come off (but for a hydride that hydrogen bonds hold), if two like added atoms had bonded, if one lay among the held atoms, or if it stood over 6 Å above the starting top. DFT calculated 20 of them and relaxed 1, with PET-MAD-S choosing the optimiser's steps. The lowest in this cell needn't be the real surface's form, nor one that it can reach.", "known_errors": "This surface's values haven't been checked against measurements. On elemental metals, r²SCAN+rVV10 overbound 14 measured adatoms by a mean 12% of their bonds (0.41 eV), and RPBE erred by 5%. Against nine measured enthalpies of reactions among main-group gases, the bare electronic energies were off by a mean 2% (0.16 eV) in r²SCAN+rVV10, 8% in RPBE, 5% in rev-vdW-DF2 and 2% in HSE06. Against four of tungsten's fluorides, which also lack spin–orbit coupling, r²SCAN+rVV10 overbound by a mean 7% (0.9 eV). Removal energies haven't been checked against measurements, and aren't etch rates. They can jump by several eV between coverages, with how well the hole heals. Of about 1,600 whose remaining atoms another calculation also reached, a fifth were over 10% lower with the rest in its lowest known form. RPBE's removal energies can be far below the others'. In one test each on Si, TiN and HfO₂, relaxing the slabs in RPBE at its own volume raised them by 1, 5 and 19% (up to 0.65 eV), which closed under a fifth of that difference. A second search, twice as hard and from another seed, ended over 0.05 eV a cell above or below the first in 3 of 78 plain overlayers, and in 33 of 76 rebuilt layers. Those 33 differed by a median 3% of the mean reaction energy (0.04 eV), and four by over 10%. On the same structures and one k-point, VASP differed from our DFT code by a mean 0.7% in both 173 reaction energies (0.01 eV) and 100 removal energies (0.03 eV). Lower structures can still have been missed. A rebuilt layer's shift of levels depends on the structure that its search ended in, which all the methods share. In 76 such layers a second search moved it by a mean 22% (0.24 eV) in r²SCAN+rVV10, and by up to 2 eV, with a change of sign. It moved 78 plain overlayers' shifts by a mean 4%, and seven of those by 0.05 to 0.5 eV.", "lowest_structure_in_r²SCAN+rVV10": "Back bonds broken in the cell: 14. Added atoms that lie beneath a neighbour, other than H on N, O or a halogen: 0. Atoms other than H, N, O, S and halogens that lie over 1.2 Å from the starting places that they best match: 14 Si (up to 2.6 Å). With so many moved, another matching of the atoms could give far fewer broken and new bonds. Still whole: 0 of the 7 HBr. New bonds among the surface's own atoms: 7 Si–O.", "reaction_energies_eV (negative is downhill)": [{"reaction": "HBr(g) → HBr(surface, split or whole)", "mean_from_the_starting_surface": {"r²SCAN+rVV10": -0.74, "RPBE": -0.33, "rev-vdW-DF2": -0.71, "HSE06": -0.45}, "methods_on_its_sign": "they agree", "mean_from_5_to_7_in_the_cell": {"r²SCAN+rVV10": -0.82, "RPBE": -0.07, "rev-vdW-DF2": -0.68, "HSE06": -0.43}}], "taking_off_an_atom": {"about": "The energy to take one atom of the surface into the gas, alone or with ligands from within 5 Å. PET-MAD-S ranked up to 12 unlike atoms that have enough within that reach, mostly with only their own and the nearest others, and DFT relaxed what the easiest of those left behind. That had no further search, so each value is an upper bound on its reaction's energy in this cell. A lone atom was taken from a modified site. Bonds and moves are net changes, since a like atom can drop into the hole. Only these products were tried.", "from_this_surface": [{"leaves_as": "H₂O(g)", "its_unpaired_electrons_in_r²SCAN+rVV10": 0, "energy_eV": {"r²SCAN+rVV10": 1.05, "RPBE": 0.27, "rev-vdW-DF2": 0.86, "HSE06": 0.71}, "methods_on_the_sign": "they agree", "bonds_cut": {"O–H": 1, "Si–O": 1}, "net_bonds_gained_by_the_rest": {"Si–O": 1}, "its_ligands": "It had 1 of its 2 ligands, and took 1 from other atoms.", "atoms_tried": 3, "largest_move_of_the_rest_Å": 1.28}]}, "the_modified_layer": {"about": "All in r²SCAN+rVV10, as means over each group. For the surface's own atoms, two numbers are the values before and after the modification. Bonds are judged by distance. A back bond joins two of the starting surface's atoms, other than H and terminal groups, and counts as broken once it's 25% longer or another atom has gone into it. ICOHP (more negative for a stronger covalent bond, and not a bond energy) and the bond order ICOBI come from our DFT code's own, still provisional projection, and compare only between bonds of the same elements. Bader's charges are left out where their basins are in doubt. Löwdin's depend on the projection, and show only trends.", "added_atoms": [{"atoms": "7 Br, bonded to 1 Si", "height_over_those_Å": 1.94, "Bader_charge_e": -0.72, "Löwdin_charge_e": -0.21, "Br–Si": {"length_Å": 2.233, "ICOHP_eV": -6.7, "ICOBI": 0.85}}, {"atoms": "7 H, bonded to 1 O", "height_over_those_Å": 0.75, "Bader_charge_e": 0.62, "Löwdin_charge_e": 0.4, "H–O": {"length_Å": 0.966, "ICOHP_eV": -9.03, "ICOBI": 0.75}}], "lowest_and_highest_added_atom_over_the_starting_top_Å": [1.35, 2.25], "mean_distance_to_the_nearest_like_added_atom_Å": {"H": 4.86, "Br": 4.86}, "the_surface's_atoms": [{"atoms": "7 O, bonded to 1 H of the added atoms", "rise_Å": 0.68, "Bader_charge_e": [-1.67, -1.47], "change_of_Löwdin_charge_e": 0.05, "back_bonds_an_atom": {"before": 2.0, "kept": 1.0, "broken": 1.0}, "kept_back_bonds": {"to": "Si", "length_Å": [1.609, 1.605], "ICOHP_eV": [-9.01, -9.13], "ICOBI": [0.745, 0.82]}}, {"atoms": "7 Si, bonded to 1 Br of the added atoms", "rise_Å": 0.93, "Bader_charge_e": [3.35, 3.24], "change_of_Löwdin_charge_e": -0.2, "back_bonds_an_atom": {"before": 4.0, "kept": 3.0, "broken": 1.0}, "kept_back_bonds": {"to": "O", "length_Å": [1.606, 1.608], "ICOHP_eV": [-9.12, -8.97], "ICOBI": [0.757, 0.787]}}], "broken_back_bonds_in_the_cell": 14}, "levels_eV": {"about": "The edges are the highest filled and lowest empty levels on the mesh, from the vacuum over the top face. The whole slab's are often states of its untreated back, so the upper half's take only levels with a third or more of their weight above about the starting slab's middle, and can jump by 1 eV or more as a level crosses that share. They are a thin slab's, which may be surface states, and aren't the bulk's ionisation energy or electron affinity.", "edges": {"r²SCAN+rVV10": {"before": {"whole_slab": [-8.75, -2.26], "upper_half": [-8.84, -1.56]}, "after": {"whole_slab": [-7.72, -1.56], "upper_half": [-7.72, -1.56]}}, "HSE06": {"before": {"whole_slab": [-9.69, -1.99], "upper_half": [-9.74, -1.36]}, "after": {"whole_slab": [-8.34, -1.32], "upper_half": [-8.34, -1.32]}}}, "rise_of_the_vacuum_level_over_the_held_atoms'_potential": {"r²SCAN+rVV10": -0.72, "RPBE": -0.66, "rev-vdW-DF2": -0.75, "HSE06": -0.77}}, "other_structures": {"others_that_r²SCAN+rVV10_relaxed_to_within_0.01_to_0.2_eV_a_cell": 0}, "structure": {"about": "Relaxed in r²SCAN+rVV10, in Cartesian Å, and without its 63 deepest atoms.", "cell": [[12.878, 0.0, 0.0], [-6.439, 11.153, 0.0], [0.0, 0.0, 27.0]], "added": ["Br -4.69 10.83 12.18", "Br 9.11 6.05 12.18", "Br 0.83 4.45 12.18", "Br 10.03 1.27 12.18", "Br -0.09 9.23 12.18", "Br 5.43 2.86 12.18", "Br 4.51 7.64 12.18", "H 2.07 1.80 11.29", "H 1.14 6.58 11.28", "H 10.34 3.40 11.28", "H 6.66 0.21 11.28", "H 5.74 4.99 11.28", "H -3.46 8.17 11.28", "H 4.82 9.77 11.28"], "others": ["O 6.04 5.53 10.54", "O 5.12 10.31 10.54", "O 6.96 0.74 10.54", "O 1.44 7.12 10.53", "O -2.24 3.93 10.53", "O -3.16 8.71 10.53", "O 2.36 2.33 10.53", "Si 10.89 0.58 10.24", "Si -3.83 10.14 10.24", "Si 5.37 6.95 10.24", "Si -2.91 5.36 10.24", "Si 0.77 8.54 10.24", "Si 6.29 2.17 10.24", "Si 1.69 3.76 10.24", "O 6.51 7.94 9.71", "O 1.92 9.53 9.71", "O 7.43 3.16 9.71", "O -0.85 1.57 9.71", "O 2.84 4.75 9.71", "O -1.76 6.35 9.71", "O -2.68 11.13 9.71", "O -5.00 10.09 9.12", "O 8.80 5.31 9.12", "O 9.72 0.53 9.12", "O -0.40 8.50 9.12", "O 5.12 2.12 9.12", "O 4.20 6.90 9.12", "O 0.52 3.72 9.12", "Si 6.90 8.95 8.51", "Si 7.82 4.17 8.51", "Si 2.30 10.54 8.51", "Si -0.46 2.58 8.51", "Si 3.22 5.76 8.51", "Si -1.37 7.36 8.51", "Si 4.14 0.99 8.51", "O 6.55 4.87 7.83", "O 7.47 0.09 7.83", "O 5.63 9.65 7.83", "O 1.95 6.46 7.83", "O 2.87 1.68 7.83", "O -1.73 3.28 7.83", "O -2.65 8.06 7.83", "O 7.66 8.11 7.35", "O 8.58 3.33 7.35", "O 0.30 1.74 7.35", "O 3.06 9.70 7.35", "O -0.62 6.52 7.35", "O 4.90 0.14 7.35", "O 3.98 4.92 7.35", "Si 4.50 9.44 6.69", "Si 1.74 1.48 6.69", "Si 0.82 6.26 6.69", "Si -0.10 11.04 6.69", "Si 5.42 4.66 6.69", "Si 10.02 3.07 6.69", "Si -3.78 7.85 6.69", "O 9.14 6.35 6.09", "O -4.66 11.13 6.09", "O 10.05 1.57 6.09", "O 0.86 4.76 6.09", "O -0.06 9.54 6.09", "O 5.46 3.17 6.09", "O 4.54 7.95 6.09"]}, "run_times": ["r²SCAN+rVV10 relaxation of the starting surface in our DFT code, with other functionals' single points (126 atoms): 661 s on 16 vCPUs (AMD EPYC).", "r²SCAN+rVV10 relaxations of a gas in our DFT code, with other functionals' single points, 2 runs (2 to 3 atoms): 320 to 800 s each on 8 vCPUs (AMD EPYC).", "relaxations with the treatment undone, on the learned potential PET-MAD-S (1.6): 37 s on 16 vCPUs (AMD EPYC 9755).", "HSE06 single points in our DFT code, from r²SCAN+rVV10's states, 2 runs (126 to 140 atoms): 1,270 to 1,435 s each on 32 vCPUs (AMD EPYC, Intel Xeon).", "basin hopping on the learned potentials PET-MAD-XS and PET-MAD-S (1.6), 5 runs (140 atoms): 3,880 to 4,557 s each on 16 vCPUs (AMD EPYC, Intel Xeon).", "random changes to structures, with no calculation: 13 s on 4 vCPUs (Intel Xeon).", "relaxations with a learned potential, and not DFT, 4 runs (140 atoms): 2 to 30 s each on one shared H100.", "r²SCAN+rVV10 relaxations of a coverage's candidates in our DFT code, with other functionals' single points (140 atoms): 1,679 s on 16 vCPUs (Intel Xeon 6975P-C).", "r²SCAN+rVV10 relaxations of the surfaces that products leave behind, in our DFT code, with other functionals' single points (137 atoms): 699 s on 16 vCPUs (Intel Xeon)."]}